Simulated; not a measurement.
{"formula": "Fe2RhPd", "space_group": "P4/mmm", "property": "Bader charges", "method": {"name": "r²SCAN, with Bader's analysis of the density", "program": "our DFT code", "known_error": "In our tests on over 100 crystals, our DFT code's and VASP's mean charges of an element differed by 0.01 e in the median, and by about 0.3 e at most, in perchlorates, where our DFT code's match a calculation with all the electrons."}, "notes": ["A Bader charge is not an oxidation state: in a salt it's usually smaller, and in an alloy it also counts how the atoms share the space.", "Our own script averages the atoms' charges, and gives any maximum of the density on a bond between two like atoms of a non-metal or metalloid to those atoms.", "Electrons between the atoms, as in an electride, count as an atom's unless the density has a maximum there.", "The remaining notes are on the crystal's structure and ground state.", "r²SCAN puts the magnetic metals Cr, Fe and Co too low in energy beside many of their compounds, so one that has been made can seem unstable, most of all where that element is among its competing phases.", "r²SCAN can give a metal moments that are too large, or that the real one lacks, and can choose the wrong order."], "caution": "The crystal's structure or ground state is in some doubt; see the notes after the results.", "values": {"mean_charges_e": {"Fe": 0.65, "Rh": -0.69, "Pd": -0.61}, "mean_basin_volumes_Å3": {"Fe": 10.7, "Rh": 16.4, "Pd": 16.9}}, "structure": {"cell": {"a": 2.829, "c": 6.84}, "sites": [["Fe", "2g", 0, 0, 0.2402], ["Rh", "1c", 0.5, 0.5, 0], ["Pd", "1d", 0.5, 0.5, 0.5]], "relaxed_in": "r²SCAN", "starting_structure": "a calculated one from the Alexandria database"}, "ground_state": {"method": "r²SCAN", "program": "our DFT code", "energy_above_hull_meV_per_atom": 63, "magnetic_order": "ferromagnetic", "kind_of_order_is_decided_in_this_method": false}, "notes_on_the_results": {"notes": ["The remaining notes are on the crystal's structure and ground state.", "The magnetic order is undecided, since the lowest states are too close to rank with confidence.", "The ground state leaves out spin–orbit coupling, which is strong on Rh, and can change or remove the moments, and with them the order and any gap."]}, "run_times": {"this_property": ["Our DFT code, r²SCAN single point with Bader charges (4 atoms, 3,888 k-points, spin-polarised): 1.7 min on 4 vCPUs (AMD EPYC)."]}}